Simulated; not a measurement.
{"formula": "InAl3As4", "space_group": "P-43m", "property": "a dopant's or impurity's charge states, levels and formation energy", "of": {"defect": "interstitial Li"}, "series": ["Guests between the atoms in InAl3As4 (P-43m)", "Li between the atoms in different crystals"], "results": {"r²SCAN": {"method": {"name": "r²SCAN supercell at one k-point, searched from several starting structures in PBEsol, corrected for its size, and set against HSE06's band edges, with the energies of the states that are stable or nearly so from a larger supercell of 96 atoms", "program": "VASP 6.6.1 for the supercells and the alignment of the band edges, and our DFT code for the host's permittivities, gap in HSE06 and competing phases, with our own scripts for the search, the relaxations and the size correction", "known_error": "As it's run here, against 10 measured levels of interstitials (all in Si or Ge), this method was 0.08 eV off on average, or 7% of the gap (18% at worst), where guessing mid-gap is 27% off. Any that it didn't find in the gap (2) count as at its edge. That passed our mark. The tests of the method as it's run here weren't blind: the calculation, and our rules for which values count, were refined after results on those cases had been seen, though nothing was fitted to them. Formation energies were checked only for 8 interstitial 3d metals in Si, and were 0.43 eV (16%) from measured ones on average, and mostly too low.", "formation_energies": "They are VASP's, all lowered by 0.01 eV, which is our DFT code's difference from it on single points at a charge of +1, each with its own elements. That is because VASP's PAW files here are lighter."}, "values": {"host_band_gap_in_HSE06_eV": 2.15, "stable_charges": [1, 0], "transition_levels": [{"charges": "+1/0", "rests_on": "a hydrogen-like model with r²SCAN's band mass", "above_valence_band_eV": 2.1, "below_conduction_band_eV": 0.05, "kind": "shallow donor"}], "formation_energy_with_fermi_level_at_valence_band_top_eV": {"+1": -0.56, "0": 1.54}, "formation_energy_with_fermi_level_in_mid_gap_eV": 0.52, "growth_for_these_energies": {"favours_the_defect": "most", "chemical_potentials_from_elements_at_0_K_eV": {"Li": -0.98}, "in_equilibrium_with": ["the phases into which the crystal would decompose, in its place", "elemental In", "solid InAs from the Materials Project", "solid AlAs from the Materials Project", "solid Li₃AlAs₂ (structure from our own calculations)"]}}, "bader_charges": {"method": "Bader's partition of r²SCAN's density in our DFT code, on VASP's structures and spins, in units of e. They are usually much smaller than formal charges.", "by_the_cell's_charge": {"+1": {"guest": 0.87, "nearest_neighbours": [{"element": "In", "count": 2, "mean_charge": 0.8, "in_the_perfect_crystal": 0.83}, {"element": "Al", "count": 4, "mean_charge": 2.08, "in_the_perfect_crystal": 2.09}, {"element": "As", "count": 4, "mean_charge": -1.84, "in_the_perfect_crystal": -1.78}]}}}, "second_code": {"method": "Our DFT code repeated the stable states in r²SCAN as single points on VASP's structures and spins, with its own PAW files and its own energies of the elements. It then searched each for a lower electronic state, with the spin free and the atoms held. The structures, the band edges, any change in a larger supercell and any hydrogen-like estimate are taken from the first calculation, so those aren't checked.", "formation_energy_from_the_elements_in_mid_gap": {"VASP_eV": -0.46, "dft_eV": -0.46, "difference_as_percent": -1.8}, "search_by_charge": {"+1": "It found no state more than 0.05 eV lower."}}}, "HSE06": {"method": {"name": "HSE06 supercell at one k-point, with the atoms relaxed from where r²SCAN left them after a search in PBEsol, and corrected for its size, with r²SCAN's changes of energy in a larger supercell of 96 atoms", "program": "Our DFT code, after the semilocal runs in VASP 6.6.1, with our own scripts for the search, the relaxations and the size correction", "known_error": "As it's run here, against 9 measured levels of interstitials (all in Si or Ge), this method was 0.13 eV off on average, or 12% of the gap (28% at worst), where guessing mid-gap is 26% off. Any that it didn't find in the gap (2) count as at its edge. That missed our pass mark, since it lacked over a fifth of the levels. It gave no value for 1 more. The tests of the method as it's run here weren't blind: the calculation, and our rules for which values count, were refined after results on those cases had been seen, though nothing was fitted to them."}, "values": {"host_band_gap_eV": 2.15, "stable_charges": [1, 0], "transition_levels": [{"charges": "+1/0", "rests_on": "a hydrogen-like model with r²SCAN's band mass", "above_valence_band_eV": 2.1, "below_conduction_band_eV": 0.06, "kind": "shallow donor"}]}}, "DD-RSH-CAM": {"method": {"name": "DD-RSH-CAM supercell at one k-point, with the atoms relaxed from where r²SCAN left them after a search in PBEsol, and corrected for its size, with r²SCAN's changes of energy in a larger supercell of 96 atoms", "program": "Our DFT code, after the semilocal runs in VASP 6.6.1, with our own scripts for the search, the relaxations and the size correction", "known_error": "As it's run here, against 9 measured levels of interstitials (all in Si or Ge), this method was 0.23 eV off on average, or 20% of the gap (54% at worst), and mostly too high, where guessing mid-gap is 26% off. Any that it didn't find in the gap (2) count as at its edge. That missed our pass mark, since it lacked over a fifth of the levels. It gave no value for 1 more. The tests of the method as it's run here weren't blind: the calculation, and our rules for which values count, were refined after results on those cases had been seen, though nothing was fitted to them."}, "values": {"host_band_gap_eV": 2.26, "stable_charges": [1, 0], "transition_levels": [{"charges": "+1/0", "rests_on": "a hydrogen-like model with r²SCAN's band mass", "above_valence_band_eV": 2.2, "below_conduction_band_eV": 0.06, "kind": "shallow donor"}]}}}, "agreement": "The functionals r²SCAN, HSE06 and DD-RSH-CAM agree that this defect can turn positive (a donor level), and that it is stable at a charge of +1 and 0. A level counts here however deep it is, and needn't dope the crystal. The one level that can be compared is (+1/0): r²SCAN, HSE06 and DD-RSH-CAM make it shallow by the same hydrogen-like model, and differ by 1% of the gap. These results aren't independent: the hybrids start from r²SCAN's structures and spins, or from each other's, and try no other charge, and r²SCAN takes HSE06's band edges.", "formation_energy_from_the_elements_in_mid_gap": {"about": "The guest comes from its element at 0 K, and any atom that it replaces returns to its own, so no compound limits their chemical potentials. The Fermi level is in the middle of HSE06's gap, and each method has its own lowest charge there. The elements have r²SCAN's structures and magnetic orders in each method, but for weak moments and moves worth under 0.05 eV, and any change that r²SCAN found in a larger supercell is added in each. Unless it's noted otherwise, the r²SCAN and rev-vdW-DF2 values are VASP's, shifted by our DFT code's difference from it on single points in r²SCAN. The HSE06 value comes from the same code and supercells as its levels, with no dispersion forces. The rev-vdW-DF2 value comes from single points in VASP on r²SCAN's structures and spins, at each charge within 0.5 eV of the lowest in r²SCAN. HSE06's and rev-vdW-DF2's formation energies haven't been checked against measurements.", "r²SCAN": {"program": "VASP, shifted towards our DFT code", "charge": 1, "energy_eV": -0.46}, "HSE06": {"program": "our DFT code", "charge": 1, "energy_eV": -0.43, "by_charge_with_fermi_level_at_valence_band_top_eV": {"+1": -1.51}}, "rev-vdW-DF2": {"program": "VASP, shifted towards our DFT code", "charge": 1, "energy_eV": -0.4}, "agreement": {"on_the_sign": "they agree", "spread_eV": 0.06, "spread_as_percent_of_the_mean_size": 14}}, "explaining_quantities": {"about": "These are for the first supercell, and the charges that came out stable, except those whose energy is only an estimate. Each functional relaxes from the last one's structure, and stops once it's predicted to gain under 8 meV more (16 in r²SCAN, after its first step), so distances may be a few hundredths of an Å off its own minimum, or still the last one's. One k-point can split bonds that should be equal, by as much as 6% for a soft centre in a narrow gap, and so a splitting of that size doesn't show a real distortion. A guest's move off its site may be false too. Orbitals are Kohn–Sham ones at the supercell's one k-point, which misses the band edges, and count from that functional's own valence-band top with no correction for the cell's charge, so they aren't transition levels. The nearest atoms needn't all be bonded.", "host_band_edges_on_r²SCAN's_structure_with_the_mean_potentials_aligned": {"r²SCAN": {"valence_band_top_eV": 0.0, "conduction_band_bottom_eV": 1.87}, "HSE06": {"valence_band_top_eV": -0.21, "conduction_band_bottom_eV": 1.94}}, "host_static_permittivity_in_r²SCAN_principal_values": [11.2, 11.2, 11.2], "r²SCAN": {"moments_and_shares": "within VASP's atomic spheres", "by_charge": {"+1": {"no_atom_moved_in_this_functional": true, "nearest_atoms_Å": {"As": [2.54, 2.55, 2.55, 2.56], "Al": [2.94, 2.95, 2.95, 2.96], "In": [2.97, 2.99]}, "largest_move_of_a_host_atom_Å": 0.09, "the_cell's_moment_μB": 0, "highest_filled_orbital": {"eV": -0.5, "percent_on_the_guest": 0}, "lowest_empty_orbital": {"eV": 2.17, "percent_on_the_guest": 2}}}}, "HSE06": {"moments_and_shares": "Hirshfeld's and Voronoi's, in our DFT code", "by_charge": {"+1": {"no_atom_moved_in_this_functional": true, "nearest_atoms_Å": {"As": [2.53, 2.54, 2.55, 2.55], "Al": [2.94, 2.95, 2.95, 2.96], "In": [2.97, 2.99]}, "largest_move_of_a_host_atom_Å": 0.09, "the_cell's_moment_μB": 0, "highest_filled_orbital": {"eV": -0.54, "percent_on_the_guest": 0}, "lowest_empty_orbital": {"eV": 2.47, "percent_on_the_guest": 2}}}}, "DD-RSH-CAM": {"moments_and_shares": "Hirshfeld's and Voronoi's, in our DFT code", "by_charge": {"+1": {"no_atom_moved_in_this_functional": true, "nearest_atoms_Å": {"As": [2.54, 2.55, 2.55, 2.56], "Al": [2.94, 2.95, 2.95, 2.96], "In": [2.97, 2.99]}, "largest_move_of_a_host_atom_Å": 0.09, "the_cell's_moment_μB": 0, "highest_filled_orbital": {"eV": -0.54, "percent_on_the_guest": 0}, "lowest_empty_orbital": {"eV": 2.56, "percent_on_the_guest": 2}}}}}, "structure": {"host": {"relaxed_in": "r²SCAN", "relaxed_by": "our DFT code", "cell": {"a": 5.781}, "sites": [["In", "1a", 0, 0, 0], ["Al", "3c", 0, 0.5, 0.5], ["As", "4e", 0.2605, 0.2605, 0.2605]], "starting_structure": "an ordered model of a disordered alloy, made by putting other elements into a structure from the Materials Project or the Crystallography Open Database and relaxing it with the learned potential PET-OMat"}, "defect_in_r²SCAN": {"supercell_vectors_Å": [[-5.781, -5.781, 5.781], [-5.781, 5.781, 5.781], [-5.781, 0.0, -11.561]], "the_16_nearest_atoms_from_the_guest_by_charge_Å": {"+1": [["As", 1.38, -1.5, 1.51], ["As", -1.4, -1.5, -1.51], ["As", 1.39, 1.52, -1.51], ["As", -1.4, 1.52, 1.5], ["Al", -0.01, -2.94, 0.0], ["Al", -0.01, 0.01, 2.95], ["Al", -0.01, 0.01, -2.95], ["Al", -0.01, 2.96, 0.0], ["In", 2.97, 0.01, 0.0], ["In", -2.99, 0.01, 0.0], ["As", 1.38, -4.28, -1.52], ["As", 1.38, 1.52, 4.28], ["As", -1.4, -4.28, 1.51], ["As", 1.39, 4.29, 1.51], ["As", 1.38, -1.51, -4.29], ["As", -1.4, 1.52, -4.29]]}}}, "notes": {"on all the methods": ["Charges from +1 to −1 were calculated, in a supercell of 48 atoms whose images lie 10.0 Å apart. There, at one mean-value k-point, away from Γ, VASP relaxed 37 defect structures with PBEsol, and then, with r²SCAN, the best at each charge that the defect held. A relaxation stops, often at its first step in the second functional, once it is predicted to gain under 4 meV more in the first or 8 meV in the second (16 after its first step), and that gain is counted. One that runs out of steps may have up to 50 meV left. The size correction (after Kumagai and Oba) uses a static permittivity of 11.2. Of the structures in PBEsol, 24 began from random places, at a charge of +1. An earlier best structure at each such charge was also relaxed further in PBEsol, towards a tolerance of 0.2 meV. Where PBEsol left other forms near the best there, the lowest few were relaxed in r²SCAN too. That stage found no clearly lower state that is counted.", "Only its likeliest places and some random ones were calculated, so a lower one may have been missed.", "A guest that takes a host atom's site, and leaves that atom between the others, can count as this defect too, but the search often misses such forms. The values aren't compared with those of the two as separate defects, which may cost less.", "Only the nearest neighbours are listed, so longer bonds may be left out.", "Every value leaves out spin–orbit coupling, which in r²SCAN narrows the host's gap by 0.10 eV (5%).", "The host was relaxed with its symmetry kept. On a coarser k-mesh that both codes took, VASP's gap with the supercell's PAW files differs from our DFT code's in HSE06 by +0.001 eV (+0.0%), and in DD-RSH-CAM by +0.015 eV (+0.7%).", "DD-RSH-CAM's share of exact exchange comes from the electronic permittivity in r²SCAN, and wasn't made self-consistent. Fitted to the screening in the random-phase approximation on r²SCAN's bands, its inverse range is 1.19 Å⁻¹.", "The search can still miss a lower structure. In 91 settled defects of a random sample, twelve further random starting structures at each charge that they held lowered the least energy at some Fermi level by over 0.1 eV in 11, in r²SCAN's first supercell. The median of those falls was 0.4 eV (17% of the gap), and the largest 1.9 eV. Counting unstable charges too, 27 of 424 states fell by over 0.1 eV. This record's search had one more round than was tested there, and how often that still misses a structure wasn't measured.", "To scale any error here, 0.1 eV is 4.6% of this crystal's gap in HSE06. The tests and other runs of ours that the methods' notes cite mostly used earlier builds of the programs."], "on r²SCAN": ["Aligned by the mean electrostatic potential, HSE06's valence-band top lies 0.21 eV below r²SCAN's, and its conduction-band bottom 0.07 eV above r²SCAN's, whose gap is 1.87 eV with the supercell's settings. Unless it is said below, a deep level stays put while those edges move, so its depth changes by that edge's shift.", "With r²SCAN, VASP also relaxed the states that are stable or nearly so in a larger supercell, of 96 atoms whose images lie 14.2 Å apart, and corrected them likewise. That changed their energies by 0.00 eV at +1. The results include those changes, while the structures are the first cell's. Any other charge takes the change of the nearest one that was repeated. Counting from the valence-band top, the first cell alone gave (+1/0) shallow, about 0.055 eV from the conduction-band bottom by a hydrogen-like model.", "The level (+1/0) is shallow: no deeper state of its electron was found by a search that began in PBEsol, and a hydrogen-like model with a calculated band mass of 0.51 free-electron masses binds it by roughly 0.055 eV.", "At a charge of +1, it has 4 As at 2.55 Å, 4 Al at 2.95 Å and 2 In at 2.98 Å.", "These energies put the crystal 11 meV per atom above its competing phases of other formulas, which is within the functional's error, so it is taken as level with them, which narrows the chemical potentials' range or fixes them. From its element at 0 K, whatever else that would form, it costs 0.98 eV less.", "With the Fermi level less than 0.56 eV above the valence-band top its energy is below zero, so it would form until it had pushed the Fermi level back.", "The chemical potentials rest on energies at 0 K in r²SCAN, by our DFT code, of the elements, the host and any competing phases, each relaxed within its symmetry and searched for lower magnetic states in small cells. Those phases were picked from lists of known and predicted crystals by earlier calculations and learned potentials' estimates, so one may have been missed. Unmeasured cells that seem to be only the host with a little of the guest weren't counted.", "The potentials depend on a compound of which our lists have no measured structure. If it isn't really so stable, the defect would usually cost less."], "on HSE06": ["Our DFT code then relaxed the perfect cell and two of the defect's structures in HSE06, on the same lattice. The perfect cell's atoms moved by up to 0.01 Å, which gained 0.00 eV, and the defect's structures were given the same moves beforehand. The valence-band top and the gap of 2.15 eV are HSE06's by our DFT code for the crystal's own cell, whose atoms were relaxed likewise, but on a k-mesh and with its symmetry kept. That hardly changed the gap.", "At each structure's end our DFT code searched for a lower electronic state, with the net spin free. The atoms were held in that search, so it can miss a state that is lower only once they have moved. For the states that count it found none more than 0.03 eV lower.", "With r²SCAN, VASP also relaxed the states that are stable or nearly so in a larger supercell, of 96 atoms whose images lie 14.2 Å apart, and corrected them likewise. That changed their energies by 0.00 eV at +1. HSE06 wasn't run in that cell, and its energies at those charges are given the same changes. Any other charge takes the change of the nearest one that was repeated.", "As the Fermi level rises through the gap, the defect's charge goes from +1 to 0. (+1/0) is shallow: no deeper state of its electron was found, and a hydrogen-like model with a calculated band mass of 0.51 free-electron masses binds it by roughly 0.055 eV. No negative state was found to be stable in the gap.", "Counting from the valence-band top, the study from r²SCAN's energies, in the same gap, has (+1/0) shallow, about 0.055 eV from the conduction-band bottom by a hydrogen-like model.", "At a charge of +1, it has 4 As at 2.54 Å, 4 Al at 2.95 Å and 2 In at 2.98 Å.", "In HSE06 some of the charge is in a band at a charge of 0, so that state is left out.", "The defect's own relaxation in HSE06 gained 0.00 eV at +1.", "These further numbers aren't settled. A state at a charge of 0 isn't counted, since some of the charge is in a band. If it is counted, then by HSE06's own states, at +1 and 0, (+1/0) lies 0.06 eV inside the conduction band. The energy of so spread an electron depends on the cell. At its one k-point, the perfect crystal's lowest empty level lies 0.40 eV above the conduction-band bottom, and the electron gains up to 0.11 eV by exchange with itself.", "A shallow level's depth isn't the hybrid's own, since the model takes the mass and permittivity that the study in r²SCAN used."], "on DD-RSH-CAM": ["Our DFT code then relaxed the perfect cell and two of the defect's structures in DD-RSH-CAM, on the same lattice. The perfect cell's atoms hardly moved. The valence-band top and the gap of 2.26 eV are DD-RSH-CAM's by our DFT code for the crystal's own cell, whose atoms were relaxed likewise, but on a k-mesh and with its symmetry kept. That hardly changed the gap. DD-RSH-CAM's share of exact exchange falls from 100% at short range to 11% at long range, which is the inverse of the crystal's electronic permittivity, and is half way between at 0.4 Å.", "At each structure's end our DFT code searched for a lower electronic state, with the net spin free. The atoms were held in that search, so it can miss a state that is lower only once they have moved. For the states that count it found none more than 0.03 eV lower.", "With r²SCAN, VASP also relaxed the states that are stable or nearly so in a larger supercell, of 96 atoms whose images lie 14.2 Å apart, and corrected them likewise. That changed their energies by 0.00 eV at +1. DD-RSH-CAM wasn't run in that cell, and its energies at those charges are given the same changes. Any other charge takes the change of the nearest one that was repeated.", "As the Fermi level rises through the gap, the defect's charge goes from +1 to 0. (+1/0) is shallow: no deeper state of its electron was found, and a hydrogen-like model with a calculated band mass of 0.51 free-electron masses binds it by roughly 0.055 eV. No negative state was found to be stable in the gap.", "Counting from the valence-band top, the study from r²SCAN's energies, in HSE06's gap of 2.2 eV, has (+1/0) shallow, about 0.055 eV from the conduction-band bottom by a hydrogen-like model.", "At a charge of +1, it has 4 As at 2.55 Å, 4 Al at 2.95 Å and 2 In at 2.98 Å.", "In DD-RSH-CAM some of the charge is in a band at a charge of 0, so that state is left out.", "The defect's own relaxation in DD-RSH-CAM gained 0.00 eV at +1.", "These further numbers aren't settled. A state at a charge of 0 isn't counted, since some of the charge is in a band. If it is counted, then by DD-RSH-CAM's own states, at +1 and 0, (+1/0) lies 0.04 eV below the conduction-band bottom. The energy of so spread an electron depends on the cell. At its one k-point, the perfect crystal's lowest empty level lies 0.38 eV above the conduction-band bottom, and the electron gains up to 0.20 eV by exchange with itself.", "A shallow level's depth isn't the hybrid's own, since the model takes the mass and permittivity that the study in r²SCAN used."]}, "run_times": ["HSE06 single point, with a search for lower states, in our DFT code (48 atoms): 124 s on 8 vCPUs (AMD EPYC).", "HSE06 relaxation, with a search for lower states, in our DFT code, 3 runs (48 to 49 atoms): 80 to 228 s each on 8 vCPUs (AMD EPYC).", "HSE06 band edges of the host in our DFT code, 2 runs (8 atoms): 7 to 12 s each on 16 vCPUs (AMD EPYC).", "HSE06 relaxation of the host's own cell in our DFT code (8 atoms): 13 s on 8 vCPUs (AMD EPYC).", "DD-RSH-CAM single point, with a search for lower states, in our DFT code (48 atoms): 121 s on 8 vCPUs (AMD EPYC).", "DD-RSH-CAM relaxation, with a search for lower states, in our DFT code, 3 runs (48 to 49 atoms): 56 to 298 s each on 8 vCPUs (AMD EPYC, Intel Xeon).", "DD-RSH-CAM band edges of the host in our DFT code, 2 runs (8 atoms): 8 to 15 s each on 16 vCPUs (AMD EPYC).", "DD-RSH-CAM relaxation of the host's own cell in our DFT code (8 atoms): 19 s on 8 vCPUs (AMD EPYC).", "HSE06 single point of a reference in our DFT code (1 atoms): 7 s on 8 vCPUs (AMD EPYC).", "r²SCAN single point, with a search for lower states, in our DFT code, 2 runs (48 to 49 atoms): 37 to 40 s each on 8 vCPUs (AMD EPYC).", "r²SCAN single point of a reference in our DFT code (1 atoms): 3 s on 8 vCPUs (AMD EPYC)."]}